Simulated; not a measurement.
{"formula": "C7H11NO8Sr", "space_group": "P-1", "property": "electric field gradients and quadrupole couplings", "method": {"name": "r²SCAN+rVV10", "program": "dft", "known_error": "In our tests on 74 crystals, 83 quadrupole couplings of various elements lay typically 10% from the measured ones, and within 25% four times in five, though small ones can be far off."}, "notes": ["The gradients are for atoms at rest. Vzz is the tensor's principal value of largest size. A coupling is the size of eQVzz/h, for the isotope's tabulated quadrupole moment Q (Stone, IAEA, INDC(NDS)-0833, 2021). A site's number counts its element's sites in the structure's order.", "Our tests had no ²H, and no ¹⁴N in a molecule. Where water or a CH₃, NH₃ or NH₄ group turns, a measured coupling is an average, and can be far smaller.", "The remaining notes are on the crystal's structure and ground state.", "The gap in r²SCAN+rVV10 is typically 20 to 30% too narrow, by our tests."], "caution": "Some of these results are doubtful; see the notes after them.", "structure": {"cell": {"a": 6.901, "b": 8.373, "c": 10.628, "alpha": 62.53, "beta": 73.43, "gamma": 71.05}, "sites": [["Sr", "2i", 0.2191, 0.4172, 0.0994], ["C", "2i", 0.2285, 0.088, 0.6883], ["C", "2i", 0.272, 0.6462, 0.5312], ["C", "2i", 0.3229, 0.5982, 0.7718], ["C", "2i", 0.376, 0.6735, 0.6117], ["C", "2i", 0.406, 0.1803, 0.6077], ["C", "2i", 0.4822, 0.7842, 0.3215], ["C", "2i", 0.4624, 0.2368, 0.4599], ["O", "2i", 0.0343, 0.2227, 0.042], ["O", "2i", 0.1344, 0.0562, 0.6207], ["O", "2i", 0.1504, 0.1391, 0.3336], ["O", "2i", 0.1724, 0.646, 0.2121], ["O", "2i", 0.1763, 0.5155, 0.8311], ["O", "2i", 0.1806, 0.0497, 0.8227], ["O", "2i", 0.43, 0.6154, 0.8414], ["O", "2i", 0.4855, 0.8084, 0.9957], ["N", "2i", 0.3249, 0.6996, 0.3893], ["H", "2i", 0.0381, 0.8796, 0.9023], ["H", "2i", 0.059, 0.0714, 0.3328], ["H", "2i", 0.0523, 0.7488, 0.1877], ["H", "2i", 0.1409, 0.1836, 0.9734], ["H", "2i", 0.1467, 0.1069, 0.4351], ["H", "2i", 0.1446, 0.5767, 0.5835], ["H", "2i", 0.2217, 0.6582, 0.2876], ["H", "2i", 0.3845, 0.7433, 0.072], ["H", "2i", 0.3979, 0.9042, 0.9256], ["H", "2i", 0.3817, 0.2122, 0.3994], ["H", "2i", 0.5205, 0.8237, 0.2062]], "relaxed_in": "r²SCAN+rVV10", "starting_structure": "a measured one from the Crystallography Open Database"}, "values": {"sites": {"Sr": {"Vzz_1e21_V_per_m2": -2.34, "asymmetry": 0.77, "isotope": "87Sr", "quadrupole_coupling_size_MHz": 17.3, "highest_NQR_line_MHz": 2.73}, "C1": {"Vzz_1e21_V_per_m2": 3.67, "asymmetry": 0.28}, "C2": {"Vzz_1e21_V_per_m2": 3.57, "asymmetry": 0.58}, "C3": {"Vzz_1e21_V_per_m2": 3.69, "asymmetry": 0.25}, "C4": {"Vzz_1e21_V_per_m2": 2.51, "asymmetry": 0.34}, "C5": {"Vzz_1e21_V_per_m2": 2.42, "asymmetry": 0.38}, "C6": {"Vzz_1e21_V_per_m2": 3.63, "asymmetry": 0.61}, "C7": {"Vzz_1e21_V_per_m2": 4.28, "asymmetry": 0.03}, "O1": {"Vzz_1e21_V_per_m2": -13.7, "asymmetry": 0.83, "isotope": "17O", "quadrupole_coupling_size_MHz": 8.51, "highest_NQR_line_MHz": 2.31}, "O2": {"Vzz_1e21_V_per_m2": -12.9, "asymmetry": 0.49, "isotope": "17O", "quadrupole_coupling_size_MHz": 7.97, "highest_NQR_line_MHz": 2.29}, "O3": {"Vzz_1e21_V_per_m2": -13.9, "asymmetry": 0.76, "isotope": "17O", "quadrupole_coupling_size_MHz": 8.63, "highest_NQR_line_MHz": 2.37}, "O4": {"Vzz_1e21_V_per_m2": -11.5, "asymmetry": 0.93, "isotope": "17O", "quadrupole_coupling_size_MHz": 7.13, "highest_NQR_line_MHz": 1.91}, "O5": {"Vzz_1e21_V_per_m2": -12.6, "asymmetry": 0.57, "isotope": "17O", "quadrupole_coupling_size_MHz": 7.81, "highest_NQR_line_MHz": 2.22}, "O6": {"Vzz_1e21_V_per_m2": -12.3, "asymmetry": 0.67, "isotope": "17O", "quadrupole_coupling_size_MHz": 7.59, "highest_NQR_line_MHz": 2.12}, "O7": {"Vzz_1e21_V_per_m2": -12.3, "asymmetry": 0.61, "isotope": "17O", "quadrupole_coupling_size_MHz": 7.61, "highest_NQR_line_MHz": 2.15}, "O8": {"Vzz_1e21_V_per_m2": -14.1, "asymmetry": 0.76, "isotope": "17O", "quadrupole_coupling_size_MHz": 8.7, "highest_NQR_line_MHz": 2.4}, "N": {"Vzz_1e21_V_per_m2": -8.52, "asymmetry": 0.23, "Vzz_axis": "at 59° to its shortest bond (to C)", "isotope": "14N", "quadrupole_coupling_size_MHz": 4.21, "highest_NQR_line_MHz": 3.4}, "H1": {"Vzz_1e21_V_per_m2": 3.14, "asymmetry": 0.14, "isotope": "2H", "quadrupole_coupling_size_MHz": 0.217, "highest_NQR_line_MHz": 0.17}, "H2": {"Vzz_1e21_V_per_m2": 3.45, "asymmetry": 0.14, "isotope": "2H", "quadrupole_coupling_size_MHz": 0.239, "highest_NQR_line_MHz": 0.187}, "H3": {"Vzz_1e21_V_per_m2": 3.78, "asymmetry": 0.1, "isotope": "2H", "quadrupole_coupling_size_MHz": 0.261, "highest_NQR_line_MHz": 0.202}, "H4": {"Vzz_1e21_V_per_m2": 4.16, "asymmetry": 0.1, "isotope": "2H", "quadrupole_coupling_size_MHz": 0.287, "highest_NQR_line_MHz": 0.223}, "H5": {"Vzz_1e21_V_per_m2": 3.46, "asymmetry": 0.16, "isotope": "2H", "quadrupole_coupling_size_MHz": 0.239, "highest_NQR_line_MHz": 0.189}, "H6": {"Vzz_1e21_V_per_m2": 2.79, "asymmetry": 0.05, "isotope": "2H", "quadrupole_coupling_size_MHz": 0.192, "highest_NQR_line_MHz": 0.147}, "H7": {"Vzz_1e21_V_per_m2": 2.3, "asymmetry": 0.13, "isotope": "2H", "quadrupole_coupling_size_MHz": 0.159, "highest_NQR_line_MHz": 0.125}, "H8": {"Vzz_1e21_V_per_m2": 3.53, "asymmetry": 0.12, "isotope": "2H", "quadrupole_coupling_size_MHz": 0.244, "highest_NQR_line_MHz": 0.19}, "H9": {"Vzz_1e21_V_per_m2": 3.67, "asymmetry": 0.13, "isotope": "2H", "quadrupole_coupling_size_MHz": 0.254, "highest_NQR_line_MHz": 0.198}, "H10": {"Vzz_1e21_V_per_m2": 2.88, "asymmetry": 0.02, "isotope": "2H", "quadrupole_coupling_size_MHz": 0.199, "highest_NQR_line_MHz": 0.15}, "H11": {"Vzz_1e21_V_per_m2": 2.69, "asymmetry": 0.07, "isotope": "2H", "quadrupole_coupling_size_MHz": 0.186, "highest_NQR_line_MHz": 0.143}}}, "ground_state": {"method": "r²SCAN+rVV10", "program": "dft", "energy_above_hull_meV_per_atom": 113, "magnetic_order": "none"}, "notes_on_the_results": {"notes": ["By Löwdin's projections, N's p orbital along the axis of Vzz holds 1.55 electrons, and the two across it 1.17 each on average. These counts move charge from anions to cations, so they compare only between sites with like neighbours, and to about 0.03 electron. In our tests such counts followed large changes of a gradient, but not always those of about 10%.", "Where the asymmetry is near 1, Vzz's sign and axis say little.", "The remaining notes are on the crystal's structure and ground state.", "Its volume ends 5% smaller than in the measured structure from which it began. The calculation leaves out thermal and zero-point expansion."]}, "run_times": {"this_property": ["r²SCAN+rVV10 single point with electric field gradients (56 atoms, 90 k-points): 36 s on 16 vCPUs (AMD EPYC).", "r²SCAN+rVV10 single point (56 atoms, 90 k-points): 45 s on 16 vCPUs (AMD EPYC).", "Together these used 22 vCPU-minutes."]}}